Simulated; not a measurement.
{"formula": "LaIr2B2C", "space_group": "I4/mmm", "property": "shifts of the vibrations at Γ with pressure", "method": {"name": "harmonic modes at Γ, from force constants by perturbation theory in r²SCAN, in cells with 2% less and more volume, with the shape and atoms relaxed", "program": "The DFT code, with our own scripts for the modes and their slopes", "known_error": "In our only test on a metal, Sb, the slope was nearly twice the measured one, while in 14 insulators without moments, half of 62 measured slopes, all under 10 cm⁻¹ per GPa, were met within 0.4."}, "notes": ["A Grüneisen parameter is −d ln ν/d ln V, and a slope is that times the frequency over the bulk modulus, both at zero pressure and 0 K.", "In our tests, two codes' Grüneisen parameters differed by up to 0.15 for lines above 170 cm⁻¹, and mostly by up to 0.4 for those from 90 to 150, and none under 90 was compared. For a line near 90 cm⁻¹ that pressure softens fast, they were −5.9 and −4.4.", "In our tests on 20 non-magnetic metals in r²SCAN, 1.5 times the k-points along each axis changed the highest line's Grüneisen parameter by 3% or less in 18, and by 10 and 14% in the other two.", "The k-points can move a metal's low modes far: in our tests a denser mesh raised one by half in one metal, and made a large imaginary one real in another.", "The values leave out spin–orbit coupling."], "caution": "Some of these results are doubtful; see the notes after them.", "values": {"highest_mode_slope_cm-1_per_GPa": 7.2, "highest_mode_gruneisen_parameter": 1.4, "least_gruneisen_parameter_of_modes_from_50_cm-1": 1.1, "modes": [{"frequency_cm-1": 100, "symmetry": "Eu", "allowed_in": "infrared", "gruneisen_parameter": 2.3, "slope_cm-1_per_GPa": 1.0, "kinetic_energy_and_motion": "La 72%, Ir 27%"}, {"frequency_cm-1": 120, "symmetry": "A2u", "allowed_in": "infrared", "gruneisen_parameter": 2.7, "slope_cm-1_per_GPa": 1.4, "kinetic_energy_and_motion": "La 75%, Ir 22%"}, {"frequency_cm-1": 133, "symmetry": "B1g", "allowed_in": "Raman", "gruneisen_parameter": 1.1, "slope_cm-1_per_GPa": 0.7, "kinetic_energy_and_motion": "Ir 100%"}, {"frequency_cm-1": 160, "symmetry": "Eg", "allowed_in": "Raman", "gruneisen_parameter": 1.8, "slope_cm-1_per_GPa": 1.2, "kinetic_energy_and_motion": "Ir 97%"}, {"frequency_cm-1": 357, "symmetry": "Eu", "allowed_in": "infrared", "gruneisen_parameter": 1.78, "slope_cm-1_per_GPa": 2.8, "kinetic_energy_and_motion": "C 71%, B 24%; shifts B₂C groups"}, {"frequency_cm-1": 395, "symmetry": "A2u", "allowed_in": "infrared", "gruneisen_parameter": 1.3, "slope_cm-1_per_GPa": 2.3, "kinetic_energy_and_motion": "B 61%, C 30%; shifts B₂C groups"}, {"frequency_cm-1": 436, "symmetry": "Eg", "allowed_in": "Raman", "gruneisen_parameter": 2.07, "slope_cm-1_per_GPa": 4.0, "kinetic_energy_and_motion": "B 97%; turns B₂C groups"}, {"frequency_cm-1": 466, "symmetry": "Eu", "allowed_in": "infrared", "gruneisen_parameter": 1.22, "slope_cm-1_per_GPa": 2.5, "kinetic_energy_and_motion": "B 72%, C 27%; bends B₂C groups"}, {"frequency_cm-1": 791, "symmetry": "A1g", "allowed_in": "Raman", "gruneisen_parameter": 1.4, "slope_cm-1_per_GPa": 4.9, "kinetic_energy_and_motion": "B 100%; stretches B–C symmetrically"}, {"frequency_cm-1": 1178, "symmetry": "A2u", "allowed_in": "infrared", "gruneisen_parameter": 1.4, "slope_cm-1_per_GPa": 7.2, "kinetic_energy_and_motion": "C 66%, B 34%; stretches B–C antisymmetrically"}], "bulk_modulus_GPa": 227, "percent_change_of_axes_for_1_percent_of_volume": {"a": 0.33, "c": 0.35}}, "structure": {"cell": {"a": 3.875, "c": 10.494}, "sites": [["La", "2a", 0, 0, 0], ["Ir", "4d", 0, 0.5, 0.25], ["B", "4e", 0, 0, 0.3555], ["C", "2b", 0, 0, 0.5]], "relaxed_in": "r²SCAN", "starting_structure": "a calculated one from the Materials Project"}, "ground_state": {"method": "r²SCAN", "program": "dft", "energy_above_hull_meV_per_atom": 68, "magnetic_order": "none"}, "notes_on_the_results": {"notes": ["If it's really a metal, free electrons largely hide the infrared lines.", "A separate calculation of its harmonic spectrum, by frozen waves, found no imaginary mode at its own wavevectors."]}, "run_times": {"this_property": ["r²SCAN relaxation in a fixed cell, 7 runs (6 atoms, 1,125 k-points): from 8 s (2 steps) to 10 s (3 steps) on 16 vCPUs (AMD EPYC), summing to 62 s.", "r²SCAN DFPT Γ-point phonons with their ground state, 3 runs (6 atoms, 1,125 k-points): 2.2 to 2.5 min each on 16 vCPUs (AMD EPYC), summing to 7.1 min.", "Together these used 2.2 vCPU-hours."]}}